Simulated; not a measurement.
{"layers_of": "CH3", "formula": "CH3", "series": "Only the coverage changes.", "face": "Mo(110)", "about": "Part of a network of reactions for the thermal atomic layer deposition of Mo on itself. The slab was cut from the crystal at rev-vdW-DF2's lattice (a = 3.149 Å), and is 6.7 Å thick, with its lowest 50% of atoms held. In rev-vdW-DF2's tests of this slab with Cl, CO and an adatom, a finer k-mesh than the energies' moved an energy of adsorption by up to 0.03 eV (1.5%), a wider cell (where the site was the same) by 0.02 eV (0.8%), and more held layers by 0.02 eV (0.9%), where the percentages are of those energies' mean size. ", "method": "Plane-wave PAW DFT in our DFT code. rev-vdW-DF2 made the structures and vibrations, from starts that learned potentials proposed, and r²SCAN+rVV10, optB88-vdW and RPBE are single points on those structures. optB88-vdW is close kin to rev-vdW-DF2, so their agreement shows little. RPBE has no dispersion, so it binds large fragments too weakly, to the slab and to each other. A star marks what is adsorbed. Energies are electronic, with no zero-point energy unless they say so. PET-MAD ran with D3 dispersion. The slab is Mo64, with its lowest 32 atoms held, in a cell of 1.12 nm² by 25 Å, with a dipole correction. Its k-mesh is 2×2 shifted for structures and 3×3 for energies, which are extrapolated from a Gaussian smearing of 0.2 eV. Each energy had a search for lower electronic states. rev-vdW-DF2's also tested for a magnet, and the other methods have spin only where it found one. Each layer is the lowest that was found with every copy whole and touching the slab, and with no atom of the slab over about 1.8 Å from its site. It has to repeat with the cell, so an order that doesn't fit is missed. Copies may not come within bonding distance, of about 1.25 single bonds, except by metal, Si or B atoms, or as bare P. Nothing here tests a layer against breaking up, or against a compound of the film.", "known_errors": ["Against 9 binding energies of H, O and small molecules on Ru, Rh and Ir, derived from measurements, the mean absolute error was 0.33 eV (29% of the mean size) in rev-vdW-DF2, 0.49 (43%) in r²SCAN+rVV10, 0.33 (29%) in optB88-vdW and 0.29 (25%) in RPBE. In rev-vdW-DF2, all of them were too strong. RPBE's error is mostly that of NH₃ and two alkanes, which it binds too weakly or not at all. In rev-vdW-DF2, 7 differences between them of over 0.2 eV (0.61 on average) were 25% off, and 100% had the right sign. So rev-vdW-DF2 missed our pass mark (0.2 eV and 25%, with differences under 50% off and 85% right in sign). Trends between faces are barely tested. No measured case had a halogen, a precursor or a large ligand, or was on Mo or a compound.", "Against the 7 densest layers seen in vacuum on Ru and Rh, the mean absolute error was 0.10 of a layer (17% of the mean size) in rev-vdW-DF2, 0.14 (23%) in r²SCAN+rVV10, 0.10 (17%) in optB88-vdW and 0.08 (14%) in RPBE. Ours end where one more molecule binds by under 30 kT, partly at assumed temperatures, and Cl's and Br's were 56% and 31% too dense in rev-vdW-DF2, though slow sticking may limit the measured ones. Against 2 measured falls of binding with coverage on Ru, the mean absolute error was 0.18 eV (41% of the mean size) in rev-vdW-DF2, 0.15 (34%) in r²SCAN+rVV10, 0.18 (40%) in optB88-vdW and 0.07 (16%) in RPBE. So rev-vdW-DF2 met our pass mark (20% in the layers, and 0.2 eV and 50% in the falls). No measured case was of a large ligand, or on Mo or a compound.", "For 42 random fragments and faces, a search twice as long from another seed differed by 0.010 eV a copy on average over 216 counts (4% of their mean change with coverage), and 0.24 at worst, where no atom of the slab had moved by over 0.8 Å. Where one had, it was 0.037 eV a copy on average over 69 counts (11% of their mean change with coverage), and 0.23 at worst.", "In 54 random cases with no spin in the narrower cells, VASP's r²SCAN+rVV10 gave the changes in a copy's mean energy with coverage within 0.011 eV of this program's on average (2.4% of their mean size), and 0.05 eV at worst."], "search": "At each count the learned potential PET-MAD began 80 to 96 relaxations, of ordered and random arrangements and of changes to the lowest. Another learned potential also ranked the lowest, with short anneals. DFT relaxed up to 4 of each count, and a lower one may exist.", "reaction": "CH3(g) → CH3*", "how_to_read": "A further copy's energy is the mean for those added since the row before. Structures have z from the clean slab's highest atom, and leave out H. Distances between copies leave out H. Only the last listed copy vibrates, with everything else still, and it needn't be a typical one.", "clean_face_in_rev-vdW-DF2": {"sides_Å": [[10.91, 0.0], [-3.64, 10.28]], "repeats_of_its_smallest_cell": 16, "work_function_eV": 4.84, "highest_atoms_Å": "Mo 0.00 0.00 -2.14; Mo -0.91 2.57 -2.14; Mo -1.82 5.14 -2.14; Mo -2.73 7.71 -2.14; Mo 2.73 0.00 -2.14; Mo 1.82 2.57 -2.14; Mo 0.91 5.14 -2.14; Mo 0.00 7.71 -2.14; Mo 5.45 0.00 -2.14; Mo 4.54 2.57 -2.14; Mo 3.64 5.14 -2.14; Mo 2.73 7.71 -2.14; Mo 8.18 0.00 -2.14; Mo 7.27 2.57 -2.14; Mo 6.36 5.14 -2.14; Mo 5.45 7.71 -2.14; Mo 0.91 1.28 0.00; Mo 0.00 3.86 0.00; Mo -0.91 6.43 0.00; Mo -1.82 9.00 0.00; Mo 3.64 1.29 0.00; Mo 2.73 3.86 0.00; Mo 1.82 6.43 0.00; Mo 0.91 9.00 0.00; Mo 6.36 1.29 0.00; Mo 5.45 3.86 0.00; Mo 4.54 6.43 0.00; Mo 3.64 9.00 0.00; Mo 9.09 1.29 0.00; Mo 8.18 3.86 0.00; Mo 7.27 6.43 0.00; Mo 6.36 9.00 0.00"}, "layers": [{"copies": 1, "per_nm²": 0.9, "each_further_copy_eV": {"rev-vdW-DF2": -2.68, "r²SCAN+rVV10": -2.65, "optB88-vdW": -2.58, "RPBE": -2.04, "range": "0.64 eV, 26% of their mean size (0.10 eV without RPBE)", "signs": "agree"}, "in_rev-vdW-DF2": {"copies_by_their_bonds": {"C to 3 Mo": 1}, "bonds_to_the_slab_Å": {"C–Mo": "2.28 to 2.43"}, "mean_bader_charge_e": -0.51, "work_function_eV": 4.57, "largest_move_of_a_slab_atom_Å": 0.08, "the_last_copy's_wavenumbers_cm-1": "229 250 372 441 448 582 1224 1260 1308 2648 2672 2806", "structure_Å": "C -3.35 8.15 1.74"}}, {"copies": 4, "per_nm²": 3.6, "each_further_copy_eV": {"rev-vdW-DF2": -2.69, "r²SCAN+rVV10": -2.65, "optB88-vdW": -2.58, "RPBE": -2.05, "range": "0.64 eV, 26% of their mean size (0.11 eV without RPBE)", "signs": "agree"}, "mean_of_all_copies_eV": {"rev-vdW-DF2": -2.69, "r²SCAN+rVV10": -2.65, "optB88-vdW": -2.58, "RPBE": -2.05}, "in_rev-vdW-DF2": {"copies_by_their_bonds": {"C to 3 Mo": 4}, "bonds_to_the_slab_Å": {"C–Mo": "2.29 to 2.44"}, "to_the_nearest_other_copy_Å": "5.45", "mean_bader_charge_e": -0.54, "work_function_eV": 3.9, "largest_move_of_a_slab_atom_Å": 0.06, "the_last_copy's_wavenumbers_cm-1": "229 244 372 429 446 582 1219 1251 1315 2639 2664 2807", "structure_Å": "C 3.00 5.59 1.76; C 8.46 5.59 1.76; C 4.82 0.45 1.76; C 10.27 0.45 1.76"}}, {"copies": 6, "per_nm²": 5.3, "each_further_copy_eV": {"rev-vdW-DF2": -2.41, "r²SCAN+rVV10": -2.4, "optB88-vdW": -2.33, "RPBE": -1.73, "range": "0.68 eV, 31% of their mean size (0.08 eV without RPBE)", "signs": "agree"}, "mean_of_all_copies_eV": {"rev-vdW-DF2": -2.6, "r²SCAN+rVV10": -2.57, "optB88-vdW": -2.5, "RPBE": -1.94}, "in_rev-vdW-DF2": {"copies_by_their_bonds": {"C to 3 Mo": 4, "C to 3 Mo; H to 1 Mo": 2}, "bonds_to_the_slab_Å": {"C–Mo": "2.29 to 2.57", "H–Mo": "2.17"}, "to_the_nearest_other_copy_Å": "3.48 to 4.04", "mean_bader_charge_e": -0.54, "work_function_eV": 3.56, "largest_move_of_a_slab_atom_Å": 0.12, "the_last_copy_is_bonded": "C to 3 Mo", "the_last_copy's_wavenumbers_cm-1": "194 263 367 404 432 572 1191 1280 1319 2635 2784 2830", "structure_Å": "C 5.20 2.13 1.76; C -0.25 2.13 1.76; C 4.89 8.30 1.79; C -0.57 8.31 1.79; C 2.90 5.45 1.80; C 8.36 5.45 1.80"}}, {"copies": 8, "per_nm²": 7.1, "each_further_copy_eV": {"rev-vdW-DF2": -1.92, "r²SCAN+rVV10": -1.79, "optB88-vdW": -1.95, "RPBE": -1.31, "range": "0.64 eV, 37% of their mean size (0.16 eV without RPBE)", "signs": "agree"}, "mean_of_all_copies_eV": {"rev-vdW-DF2": -2.43, "r²SCAN+rVV10": -2.37, "optB88-vdW": -2.36, "RPBE": -1.78}, "in_rev-vdW-DF2": {"copies_by_their_bonds": {"C to 2 Mo; H to 1 Mo": 3, "C to 3 Mo": 3, "C to 2 Mo": 2}, "bonds_to_the_slab_Å": {"C–Mo": "2.25 to 2.60", "H–Mo": "2.11 to 2.12"}, "to_the_nearest_other_copy_Å": "3.24 to 3.86", "mean_bader_charge_e": -0.49, "work_function_eV": 3.7, "largest_move_of_a_slab_atom_Å": 0.17, "the_last_copy_is_bonded": "C to 3 Mo", "the_last_copy's_wavenumbers_cm-1": "203 253 369 410 454 483 1177 1281 1326 2717 2776 2933", "structure_Å": "C 5.78 6.22 2.00; C -1.46 7.73 2.05; C -1.19 4.47 1.81; C 2.41 5.17 2.05; C 5.39 2.13 1.83; C 5.72 10.08 1.97; C 2.20 1.33 2.05; C 2.04 8.38 1.80"}}, {"copies": 10, "per_nm²": 8.9, "each_further_copy_eV": {"rev-vdW-DF2": -1.56, "r²SCAN+rVV10": -1.47, "optB88-vdW": -1.5, "RPBE": -0.69, "range": "0.87 eV, 67% of their mean size (0.09 eV without RPBE)", "signs": "agree"}, "mean_of_all_copies_eV": {"rev-vdW-DF2": -2.25, "r²SCAN+rVV10": -2.19, "optB88-vdW": -2.19, "RPBE": -1.56}, "in_rev-vdW-DF2": {"copies_by_their_bonds": {"C to 2 Mo; H to 1 Mo": 7, "C to 3 Mo; H to 1 Mo": 2, "C to 2 Mo": 1}, "bonds_to_the_slab_Å": {"C–Mo": "2.24 to 2.58", "H–Mo": "2.07 to 2.16"}, "to_the_nearest_other_copy_Å": "2.84 to 3.17", "mean_bader_charge_e": -0.47, "work_function_eV": 3.81, "largest_move_of_a_slab_atom_Å": 0.19, "the_last_copy_is_bonded": "C to 2 Mo; H to 1 Mo", "the_last_copy's_wavenumbers_cm-1": "275 302 388 452 638 686 1243 1323 1432 2644 2981 3028", "structure_Å": "C 2.21 2.13 1.83; C 6.80 4.18 2.02; C 2.58 8.86 2.07; C -0.77 9.20 2.05; C 9.36 0.00 2.02; C 3.25 5.56 1.82; C 9.57 3.55 2.03; C 0.34 6.23 2.00; C 6.96 7.68 2.03; C 5.15 1.51 1.99"}}, {"copies": 11, "per_nm²": 9.8, "each_further_copy_eV": {"rev-vdW-DF2": -0.77, "r²SCAN+rVV10": -0.7, "optB88-vdW": -0.68, "RPBE": 0.15, "range": "0.92 eV, 160% of their mean size (0.09 eV without RPBE)", "signs": "differ, but only by RPBE's"}, "mean_of_all_copies_eV": {"rev-vdW-DF2": -2.12, "r²SCAN+rVV10": -2.06, "optB88-vdW": -2.05, "RPBE": -1.41}, "in_rev-vdW-DF2": {"copies_by_their_bonds": {"C to 2 Mo; H to 1 Mo": 5, "C to 2 Mo": 4, "C to 3 Mo; H to 1 Mo": 2}, "bonds_to_the_slab_Å": {"C–Mo": "2.26 to 2.57", "H–Mo": "2.05 to 2.15"}, "to_the_nearest_other_copy_Å": "2.75 to 3.14", "mean_bader_charge_e": -0.47, "work_function_eV": 3.77, "largest_move_of_a_slab_atom_Å": 0.38, "the_last_copy_is_bonded": "C to 2 Mo; H to 1 Mo", "the_last_copy's_wavenumbers_cm-1": "293 342 379 462 612 680 1234 1328 1444 2788 2990 3060", "structure_Å": "C 9.81 3.58 2.08; C 2.14 1.45 2.03; C 0.49 7.28 1.80; C 4.92 4.92 2.08; C 3.94 7.90 2.03; C 7.94 5.61 2.00; C 6.60 2.65 1.81; C 9.40 0.33 2.07; C 4.61 0.05 2.05; C -2.95 8.83 2.04; C 1.95 4.95 1.93"}}, {"copies": 12, "per_nm²": 10.7, "each_further_copy_eV": {"rev-vdW-DF2": -0.46, "r²SCAN+rVV10": -0.37, "optB88-vdW": -0.37, "RPBE": 0.52, "range": "0.98 eV, 228% of their mean size (0.09 eV without RPBE)", "signs": "differ, but only by RPBE's"}, "mean_of_all_copies_eV": {"rev-vdW-DF2": -1.98, "r²SCAN+rVV10": -1.91, "optB88-vdW": -1.91, "RPBE": -1.25}, "in_rev-vdW-DF2": {"copies_by_their_bonds": {"C to 2 Mo; H to 1 Mo": 12}, "bonds_to_the_slab_Å": {"C–Mo": "2.25 to 2.45", "H–Mo": "2.08 to 2.12"}, "to_the_nearest_other_copy_Å": "2.78 to 2.87", "mean_bader_charge_e": -0.45, "work_function_eV": 3.88, "largest_move_of_a_slab_atom_Å": 0.22, "the_last_copy's_wavenumbers_cm-1": "305 340 403 562 641 685 1251 1345 1429 2821 2952 3022", "structure_Å": "C 6.20 7.70 1.96; C 7.33 5.16 2.06; C 10.64 0.70 1.96; C -1.15 3.64 1.98; C 2.49 8.78 1.98; C 2.56 2.56 1.96; C 3.37 5.84 1.96; C 7.87 0.92 2.06; C 5.63 2.70 1.98; C -1.64 7.84 1.98; C 0.60 6.07 2.06; C 0.06 10.30 2.06"}}, {"copies": 13, "per_nm²": 11.6, "each_further_copy_eV": {"rev-vdW-DF2": 0.76, "r²SCAN+rVV10": 0.92, "optB88-vdW": 0.95, "RPBE": 1.69, "range": "0.93 eV, 86% of their mean size (0.19 eV without RPBE)", "signs": "agree"}, "mean_of_all_copies_eV": {"rev-vdW-DF2": -1.77, "r²SCAN+rVV10": -1.7, "optB88-vdW": -1.69, "RPBE": -1.02}, "in_rev-vdW-DF2": {"copies_by_their_bonds": {"C to 2 Mo; H to 1 Mo": 4, "C to 2 Mo": 4, "C to 3 Mo; H to 1 Mo (×2)": 3, "C to 1 Mo": 2}, "bonds_to_the_slab_Å": {"C–Mo": "2.22 to 2.55", "H–Mo": "1.90 to 2.17"}, "to_the_nearest_other_copy_Å": "2.64 to 3.07", "mean_bader_charge_e": -0.45, "work_function_eV": 3.89, "largest_move_of_a_slab_atom_Å": 0.41, "the_last_copy_is_bonded": "C to 2 Mo; H to 1 Mo", "the_last_copy's_wavenumbers_cm-1": "294 354 409 448 721 833 1276 1345 1477 2640 2951 3012", "structure_Å": "C 2.09 9.23 1.96; C -1.13 4.19 2.04; C 7.27 5.27 2.01; C 1.42 2.93 1.61; C 10.16 1.07 2.11; C 4.41 1.85 2.63; C 4.45 7.71 2.07; C 4.33 4.65 1.63; C 7.56 1.53 1.97; C 7.43 8.59 2.01; C 1.68 6.06 2.43; C -1.36 10.58 1.67; C -1.00 7.52 2.04"}}, {"copies": 14, "per_nm²": 12.5, "each_further_copy_eV": {"rev-vdW-DF2": 0.93, "r²SCAN+rVV10": 1.11, "optB88-vdW": 1.15, "RPBE": 1.8, "range": "0.87 eV, 70% of their mean size (0.22 eV without RPBE)", "signs": "agree"}, "mean_of_all_copies_eV": {"rev-vdW-DF2": -1.58, "r²SCAN+rVV10": -1.5, "optB88-vdW": -1.49, "RPBE": -0.82}, "in_rev-vdW-DF2": {"copies_by_their_bonds": {"C to 3 Mo; H to 1 Mo (×2)": 5, "C to 1 Mo": 3, "C to 2 Mo; H to 1 Mo": 3, "C to 3 Mo; H to 1 Mo": 2, "C to 2 Mo": 1}, "bonds_to_the_slab_Å": {"C–Mo": "2.23 to 2.61", "H–Mo": "1.88 to 2.13"}, "to_the_nearest_other_copy_Å": "2.57 to 3.01", "mean_bader_charge_e": -0.46, "work_function_eV": 3.81, "largest_move_of_a_slab_atom_Å": 0.69, "the_last_copy_is_bonded": "C to 1 Mo", "the_last_copy's_wavenumbers_cm-1": "192 267 284 343 685 750 1206 1420 1432 2908 2980 3035", "structure_Å": "C -0.60 4.53 1.83; C 7.64 0.47 1.57; C 2.36 0.56 1.77; C 7.67 8.72 2.19; C 2.36 3.55 2.43; C 4.79 8.25 1.80; C 8.16 5.93 1.84; C 5.09 2.25 1.56; C 5.23 5.13 2.12; C 2.72 6.48 2.08; C -0.29 7.76 1.55; C 1.41 9.64 2.65; C -0.51 1.51 1.99; C 7.79 3.20 3.06"}}], "denser_layers": "With 16 copies DFT's relaxations left no such layer: a copy broke up (1 start); two copies came within bonding distance (1 start). Beyond 12 in the cell further copies are unbound against CH3(g) in every method, so those rows are forced packings. A real layer may saturate well before that.", "lower_structures": ["In rev-vdW-DF2, with 14 in the cell, a start in which two copies came within bonding distance ended 2.78 eV a cell lower, so that layer is at best metastable."], "whether_the_methods_agree_on_further_copies": {"margin_eV": 0.05, "on_each_member's_sign": {"agree": 7, "disagree": 2}, "on_each_pair's_order": {"agree": 35, "disagree": 0, "too_close_to_tell": 1}}, "run_times": ["a search for a fragment's layers with the learned potential PET-MAD (128 atoms): 2,259 s on 16 vCPUs (AMD EPYC).", "anneals by molecular dynamics, and relaxations with a learned potential, and not DFT, 10 runs (68 to 128 atoms): 100 to 156 s each on one shared H100.", "relaxations with a learned potential, and not DFT, 10 runs (68 to 128 atoms): 1 to 4 s each on one shared H100.", "rev-vdW-DF2 relaxation of a slab in our DFT code, 37 runs (64 to 128 atoms): 29 to 410 s each on 16 vCPUs (AMD EPYC).", "rev-vdW-DF2 single point on a slab in our DFT code, with a search for lower electronic states, 11 runs (64 to 120 atoms): 20 to 372 s each on 16 vCPUs (AMD EPYC).", "r²SCAN+rVV10 single point on a slab in our DFT code, with a search for lower electronic states, 10 runs (64 to 120 atoms): 126 to 214 s each on 16 vCPUs (AMD EPYC, Intel Xeon).", "optB88-vdW single point on a slab in our DFT code, with a search for lower electronic states, 10 runs (64 to 120 atoms): 41 to 94 s each on 16 vCPUs (AMD EPYC).", "RPBE single point on a slab in our DFT code, with a search for lower electronic states, 10 runs (64 to 120 atoms): 36 to 78 s each on 16 vCPUs (AMD EPYC, Intel Xeon).", "rev-vdW-DF2 force constants of an adsorbate by finite differences in our DFT code, 9 runs (68 to 120 atoms): 295 to 528 s each on 16 vCPUs (AMD EPYC)."]}